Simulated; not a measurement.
{"formula": "Cu2MgSiTe4", "space_group": "I-42m", "property": "point defect", "of": {"defect": "interstitial H"}, "method": {"name": "r²SCAN+rVV10 supercell at one k-point, searched from several starting structures in PBEsol, corrected for its size, and set against HSE06's band edges", "program": "VASP 6.6.1, with our DFT code for the band edges and the permittivity, and pydefect 0.10.1 for the correction", "known_error": "Hydrogen's levels were 0.07 eV from measured ones on average in eight semiconductors; formation energies were 0.5 eV off for Schottky and Frenkel pairs, nearly all in halides, and a like calculation of neutral oxygen vacancies was 0.8 eV off."}, "notes": ["Charges from +1 to −1 were calculated, in a supercell of 48 atoms whose images lie 11.3 Å apart. There, at one mean-value k-point, away from Γ, VASP relaxed eleven defect structures with PBEsol, and then, with r²SCAN+rVV10, the best at each charge that the defect held. A relaxation stops, often at its first step in the second functional, once it is predicted to gain under 4 meV more in the first or 8 meV in the second, and that gain is counted. One that runs out of steps may have up to 50 meV left. The size correction (after Kumagai and Oba) uses a static permittivity of 10.5 to 11.1 by axis.", "H₂ is taken as no richer than at 1000 K and 1 bar, and all else is at 0 K.", "Only its likeliest places were calculated, so a lower one may have been missed. Only the nearest neighbours are listed, so longer bonds may be left out.", "The remaining notes are on the crystal's structure and ground state.", "r²SCAN+rVV10 puts Cu's and Ag's filled d levels too high, so such a compound's gap is typically 0.6 to 1.1 eV too narrow, and can close.", "With spin–orbit coupling a gap in r²SCAN+rVV10 is usually too narrow, so it needn't be nearer the real one than the gap without."], "caution": "Some of these results are doubtful; see the notes after them.", "values": {"host_band_gap_eV": 1.56, "stable_charges": [1, -1], "transition_levels": [{"charges": "+1/-1", "above_valence_band_eV": 0.48, "below_conduction_band_eV": 1.08}], "formation_energy_with_fermi_level_at_valence_band_top_eV": {"+1": 1.28, "-1": 2.25}, "formation_energy_with_fermi_level_in_mid_gap_eV": 1.47, "growth_for_these_energies": {"favours_the_defect": "most", "chemical_potentials_from_elements_at_0_K_eV": {"H": -0.71}, "in_equilibrium_with": ["H₂ gas at 1000 K and 1 bar"]}}, "structure": {"cell": {"a": 6.11, "c": 11.741}, "sites": [["Cu", "4d", 0, 0.5, 0.25], ["Mg", "2a", 0, 0, 0], ["Si", "2b", 0, 0, 0.5], ["Te", "8i", 0.232, 0.232, 0.3667]], "relaxed_in": "r²SCAN+rVV10", "starting_structure": "a calculated one, made by putting other elements into a structure from the Materials Project or the Crystallography Open Database and relaxing it with the learned potential PET-OMat"}, "ground_state": {"method": "r²SCAN+rVV10", "program": "our DFT code", "energy_above_hull_meV_per_atom": 25, "magnetic_order": "none"}, "notes_on_the_results": {"notes": ["Aligned by the mean electrostatic potential, HSE06's valence-band top lies 0.45 eV below r²SCAN+rVV10's, and its conduction-band bottom 0.09 eV above r²SCAN+rVV10's, whose gap is 1.02 eV with the supercell's settings. These values leave out spin–orbit coupling, which narrows the ground state's gap by 0.15 eV. Unless it is said below, a deep level stays put while those edges move, so its depth changes by that edge's shift.", "The level (+1/−1) takes more than one electron at once (negative U), and there the charge 0 lies 0.42 eV higher by a hydrogen-like estimate.", "At a charge of +1, it has 1 Cu at 1.71 Å and 1 Te at 1.77 Å. At a charge of −1, it has 1 Si at 1.50 Å, and one Si atom has moved 0.8 Å towards it.", "At a charge of +1 at least one starting structure didn't settle, or rearranged the whole cell, and is left out."]}, "run_times": {"this_property": ["Our DFT code, r²SCAN single point, 2 runs (8 atoms): 13 s (75 k-points) and 15 s (200 k-points) on 4 vCPUs (Intel Xeon).", "Our DFT code, r²SCAN single point with band energies, 3 runs (8 atoms): from 6 s (75 k-points, bands at 14 k-points) to 10 s (75 k-points, bands at 49 k-points) on 4 vCPUs, summing to 24 s.", "Our DFT code, HSE06 single point with band energies (8 atoms, 75 k-points, bands at 4 k-points): 74 s on 16 vCPUs (AMD EPYC).", "Our DFT code, r²SCAN DFPT Γ-point phonons, permittivity and Born charges with their ground state (8 atoms, 5×5×5 k-mesh, further k-points of its own for the field's response): 60 s on 16 vCPUs (AMD EPYC).", "pydefect, finite-size charge corrections, 11 runs: 1 to 2 s each on 4 vCPUs (AMD EPYC), summing to 21 s.", "Its runs, timed or not, include those on the perfect crystal, and any on an element, but not those behind its hull of competing phases."]}}